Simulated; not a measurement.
{"formula": "RbTi3NbO9", "space_group": "Pmn2_1", "property": "relaxed structure and formation energy", "method": {"name": "r²SCAN", "program": "dft", "known_error": "On oxides and halides in our tests, it missed measured formation enthalpies by 0.07 eV per atom and volumes by 1% on average. Its competing phases and elements may have used any of our builds. Put on one zero, their energies agreed within 0.13 meV per atom in nine of ten, but about one magnetic run in fifty ended in another state."}, "notes": ["A learned potential took the relaxation's first steps, and DFT finished it. No distortion of lower symmetry was looked for, except any that an order of spins or orbitals brings, so the crystal may be unstable against one.", "The hull is built from a list of measured and predicted phases of these elements, in the same method. Most of those were relaxed by a learned potential and then loosely by DFT, which in a few left the potential's cell as it was.", "In our tests the cohesive energies of 22 transition metals missed by 0.4 eV per atom on average, and a compound carries its elements' errors in proportion.", "A label such as Ti1 counts that element's sites, in the structure's order.", "The formation energy is relative to bcc Rb, ω-Ti (lower in r²SCAN than its usual form), bcc Nb and O₂ molecules.", "Our list of phases has no other structure of this formula, so none was compared.", "The relaxed crystal is itself among the listed phases, one from the Materials Project.", "The gap in r²SCAN is typically 20 to 30% too narrow, by our tests."], "values": {"formation_energy_eV_per_atom": -3.128, "energy_above_hull_meV_per_atom": 0, "cohesive_energy_eV_per_atom": 6.47, "band_gap_eV": 3.0, "gap_is_direct": false, "least_direct_gap_eV": 3.27, "density_g_per_cm3": 4.24, "volume_Å3_per_atom": 13.02, "magnetic_order": "none", "dimensions_of_bonding": 3, "is_polar": true, "nearest_neighbours_Å": {"Ti–O": 1.76, "Nb–O": 1.86, "Rb–O": 2.93}, "neighbours": {"Rb": "10 O at 2.93 to 3.27 Å [4 more O at 3.66 to 3.74 Å]", "Ti1": "6 O at 1.91 to 2.09 Å [TiO₆ octahedron, angles 79 to 102°]", "Ti2": "6 O at 1.76 to 2.35 Å [TiO₆ octahedron, uneven bonds, angles 77 to 103°]", "Ti3": "6 O (5 at 1.77 to 2.03 and 1 at 2.32 Å) [TiO₆ octahedron, uneven bonds, angles 76 to 104°]", "Nb": "6 O at 1.86 to 2.23 Å [NbO₆ octahedron, uneven bonds, angles 76 to 104°]", "O1, O5 and O9": "1 Nb at 1.86 to 2.01 Å, 1 Ti at 1.77 to 1.93 Å (Nb–O–Ti 115 to 172°) and 2 Rb at 2.93 to 3.27 Å", "O2": "4 Ti (2 at 1.96, 1 at 2.09 and 1 at 2.35 Å)", "O3": "3 Ti (2 at 1.99 and 1 at 2.32 Å, the nearest two 146° apart) and 1 Nb at 2.23 Å", "O4": "2 Ti at 1.81 and 1.91 Å (113° apart) and 2 Rb at 2.93 Å", "O6": "3 Ti (2 at 1.94 and 1 at 2.03 Å)", "O7": "2 Nb at 1.96 Å (151° apart) and 1 Ti at 2.19 Å", "O8": "2 Ti at 1.76 and 1.96 Å (169° apart) and 2 Rb at 3.15 Å"}, "shortest_distances_of_other_pairs_Å": {"Ti–Ti": 3.08, "Ti–Nb": 3.22, "Rb–Ti": 3.63, "Rb–Rb": 3.8, "Nb–Nb": 3.8, "Rb–Nb": 3.95}, "lowest_mixture_of_other_formulas": [{"formula": "RbTiNbO5", "space_group": "Pnma", "share_of_atoms": 0.571, "formation_energy_eV_per_atom": -2.98, "structure_is_from": "the Materials Project"}, {"formula": "TiO2", "space_group": "I4_1/amd", "share_of_atoms": 0.429, "formation_energy_eV_per_atom": -3.326, "structure_is_from": "the Materials Project"}], "energy_above_that_mixture_meV_per_atom": 0}, "structure": {"cell": {"a": 3.801, "b": 6.398, "c": 14.993}, "sites": [["Rb", "2a", 0, 0.2164, 0], ["Ti", "2a", 0, 0.2363, 0.3747], ["Ti", "2a", 0, 0.6865, 0.2976], ["Ti", "2a", 0, 0.6972, 0.7156], ["Nb", "2a", 0, 0.2445, 0.6214], ["O", "2a", 0, 0.1746, 0.5008], ["O", "2a", 0, 0.3429, 0.2428], ["O", "2a", 0, 0.3519, 0.7627], ["O", "2a", 0, 0.5296, 0.3981], ["O", "2a", 0, 0.5419, 0.6077], ["O", "2a", 0, 0.7637, 0.8477], ["O", "2a", 0, 0.7568, 0.1544], ["O", "2a", 0, 0.9372, 0.3457], ["O", "2a", 0, 0.9452, 0.6631]], "relaxed_in": "r²SCAN", "before_relaxation": {"source": "a calculated one from the Materials Project", "space_group": "Pmn2_1", "cell": {"a": 3.852, "b": 6.438, "c": 15.174}, "sites": [["Rb", "2a", 0, 0.2115, 0], ["Ti", "2a", 0, 0.2471, 0.3737], ["Ti", "2a", 0, 0.694, 0.2951], ["Ti", "2a", 0, 0.697, 0.7164], ["Nb", "2a", 0, 0.2463, 0.62], ["O", "2a", 0, 0.1761, 0.4991], ["O", "2a", 0, 0.3466, 0.2428], ["O", "2a", 0, 0.3478, 0.7617], ["O", "2a", 0, 0.5388, 0.3967], ["O", "2a", 0, 0.5462, 0.6073], ["O", "2a", 0, 0.7529, 0.8485], ["O", "2a", 0, 0.7564, 0.1523], ["O", "2a", 0, 0.9463, 0.3405], ["O", "2a", 0, 0.9457, 0.665]]}}, "notes_on_the_results": {"notes": ["Through its 6 O, Ti1 shares edges with 3 Ti, and corners with 3 Ti (Ti–O–Ti 156 to 169°) and 1 Nb. Through its 6 O, Ti2 shares edges with 3 Ti and 2 Nb, and corners with 3 Ti (Ti–O–Ti 146 to 169°). Through its 6 O, Ti3 shares edges with 4 Ti and 1 Nb, and corners with 2 Ti (Ti–O–Ti 152°) and 1 Nb. Through its 6 O, Nb shares edges with 3 Ti, and corners with 2 Ti and 2 Nb (Nb–O–Nb 151°). That count leaves out Rb.", "The TiO₂ in the mixture lies 14 meV per atom below its usual form, which is in space group P4_2/mnm (COD 9001681).", "No moments survive from a start with parallel spins.", "The band gap is indirect, from the zone-boundary point k = (0.5, 0.5, 0) to Γ. The least direct gap lies at Γ. Here k is in the reciprocal axes of the conventional cell."]}, "run_times": {"relaxation_and_ground_state": ["The learned potential PET-MAD, first guess at the structure, which DFT may not use (28 atoms): 16 s on 4 vCPUs (AMD EPYC).", "r²SCAN single point, 2 runs (28 atoms): 35 s (24 k-points, spin-polarised) and 72 s (112 k-points) on 4 vCPUs (Intel Xeon).", "r²SCAN relaxation (28 atoms, 24 k-points, 7 steps): 51 s on 4 vCPUs (Intel Xeon 6975P-C).", "r²SCAN single point with band energies (28 atoms, 24 k-points, bands at 58 k-points): 50 s on 4 vCPUs (Intel Xeon 6975P-C).", "r²SCAN single point with band energies, 2 runs (28 atoms, 24 k-points): 6 s (bands at 10 k-points) and 16 s (bands at 25 k-points) on 16 vCPUs.", "Together these used 21 vCPU-minutes."]}}